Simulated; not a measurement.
{"formula": "MgGeO3", "space_group": "Cmcm", "property": "effective masses", "method": {"name": "r²SCAN without spin–orbit coupling or phonons, as the bare bands' conductivity masses, averaged over each edge's carriers at 300 K", "program": "The DFT code and BoltzTraP2 26.3.1", "known_error": "In our tests against HSE06 with spin–orbit coupling, r²SCAN's mean masses were 8% off for the electrons of 12 semiconductors and 13% off for the holes of nine, which were mostly too light."}, "notes": ["A carrier's mass is the harmonic mean over directions.", "The distance to the next band is the least at one k-point, among the states within 0.1 eV of the edge.", "Coordinates of k are in the reciprocal axes of the conventional cell.", "The remaining notes are on the crystal's structure and ground state.", "The gap in r²SCAN is typically 20 to 30% too narrow, by our tests."], "caution": "The crystal's structure or ground state is in some doubt; see the notes after the results.", "values": {"electron_mass_mₑ": 0.32, "electron_masses_by_direction_mₑ": {"along a": 0.27, "along c": 0.35, "along b": 0.36}, "electron_density_of_states_mass_mₑ": 0.32, "effective_density_of_conduction_states_at_300_K_per_cm3": 4.5e+18, "conduction_bottom_at": "Γ", "distance_to_the_next_conduction_band_eV": 2.87, "hole_mass_mₑ": 2.0, "hole_masses_by_direction_mₑ": {"along c": 1.1, "along b": 3.3, "along a": 3.3}, "hole_density_of_states_mass_mₑ": 3.8, "effective_density_of_valence_states_at_300_K_per_cm3": 1.8e+20, "valence_top_at": "near k = (0.1, 0, 0)", "distance_to_the_next_valence_band_eV": 0.06}, "structure": {"cell": {"a": 2.809, "b": 9.342, "c": 6.931}, "sites": [["Mg", "4c", 0, 0.26, 0.25], ["Ge", "4a", 0, 0, 0], ["O", "4c", 0, 0.9169, 0.25], ["O", "8f", 0, 0.3691, 0.5599]], "relaxed_in": "r²SCAN", "starting_structure": "a calculated one from the Materials Project"}, "ground_state": {"method": "r²SCAN", "program": "dft", "energy_above_hull_meV_per_atom": 140, "magnetic_order": "none"}, "notes_on_the_results": {"notes": ["The remaining notes are on the crystal's structure and ground state.", "The crystal lies 140 meV per atom above another structure of this formula, a measured one (COD 9000963) in space group C2/c."]}, "run_times": {"this_property": ["r²SCAN single point with band energies, 2 runs (10 atoms, 120 k-points): 4 s (bands at 1 k-point) and 10 s (bands at 120 k-points) on 4 vCPUs (AMD EPYC).", "r²SCAN single point with band energies, 4 runs (10 atoms, 120 k-points): from 4 s (bands at 274 k-points) to 7 s (bands at 320 k-points) on 16 vCPUs (AMD EPYC), summing to 22 s.", "BoltzTraP2, band interpolation and Boltzmann transport (10 atoms, 4 bands, 620 irreducible k-points): 12 s on 4 vCPUs (AMD EPYC).", "Together these used 7.6 vCPU-minutes."]}}